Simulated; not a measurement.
{"formula": "C4H2CoN2O5S", "space_group": "P2_1", "property": "orbital make-up of the electronic states", "method": {"name": "r²SCAN+rVV10, with Löwdin's projections of the states", "program": "our DFT code", "known_error": "In our tests on 61 crystals, our DFT code and VASP agreed within 0.05 eV on a centre and 1 point on a share nine times in ten, but another choice of orbitals often changes a share by 10 to 60% of itself, and typically moves a centre by 0.1 eV, or by 0.3 for an early metal's d and 0.7 for a metal's p."}, "notes": ["Our DFT code projects the states on free atoms' orbitals, made orthogonal by Löwdin's method, and our own script averages over energy, so counts and shares are approximate.", "A shell's centre is the mean energy of the middle 80% of its filled states, over all its element's atoms, and its marks are the means around their 10% and 90% points. Its count includes its share of the bonds, so a formally empty shell has one too.", "Energies are from the valence-band top, and states are counted down to −12 eV. A shell may have gaps between its marks, so its centre is a mean and needn't be a level. Weight in a distant band can pull a mark far out, and the centre too.", "The shares of the highest filled and the lowest empty state are means over any states that are degenerate with them. Those within 0.3 eV can differ, since a flatter band nearby can outweigh that state.", "The rest of the states lies in shells that aren't named, such as most elements' outer s, or in no orbital, as between the atoms. Most metals' empty p shells aren't projected on, so their neighbours' counts and shares take in part of that weight.", "The remaining notes are on the crystal's structure and ground state.", "Without a U, the gap in r²SCAN+rVV10 of a compound with moments on an open d shell can be several times too narrow.", "r²SCAN+rVV10 can choose the wrong magnetic order, or give one to a crystal that really has none."], "caution": "Some of these results are doubtful; see the notes after them.", "structure": {"cell": {"a": 6.995, "b": 6.993, "c": 13.214, "beta": 91.13}, "sites": [["Co", "2a", 0.2024, 0, 0.3189], ["Co", "2a", 0.2755, -0.0008, 0.8204], ["C", "2a", 0.1013, 0.3167, 0.1911], ["C", "2a", 0.1909, 0.1767, 0.1205], ["C", "2a", 0.2108, 0.3402, 0.9382], ["C", "2a", 0.2267, 0.1836, 0.0157], ["C", "2a", 0.398, 0.0688, 0.511], ["C", "2a", 0.4153, 0.0627, 0.6177], ["C", "2a", 0.4278, 0.6279, 0.3106], ["C", "2a", 0.4539, 0.5845, 0.5691], ["O", "2a", 0.0084, 0.4528, 0.1539], ["O", "2a", 0.0715, 0.4165, 0.6797], ["O", "2a", 0.1185, 0.2763, 0.284], ["O", "2a", 0.189, 0.5091, 0.9629], ["O", "2a", 0.2313, 0.2832, 0.8471], ["O", "2a", 0.2819, 0.5839, 0.5459], ["O", "2a", 0.2956, 0.7249, 0.3463], ["O", "2a", 0.3525, 0.7231, 0.8245], ["O", "2a", 0.4523, 0.5885, 0.2186], ["O", "2a", 0.4786, 0.0872, 0.34], ["N", "2a", 0.2199, 0.0317, 0.4786], ["N", "2a", 0.2304, 0.006, 0.161], ["N", "2a", 0.2525, 0.0108, 0.661], ["N", "2a", 0.2907, 0.0171, 0.9811], ["H", "2a", 0.1384, 0.3859, 0.7439], ["H", "2a", 0.1572, 0.4915, 0.6355], ["H", "2a", 0.2837, 0.6337, 0.8694], ["H", "2a", 0.3999, 0.6578, 0.7639], ["S", "2a", 0.0856, 0.9827, 0.5742], ["S", "2a", 0.3042, 0.8619, 0.0728]], "relaxed_in": "r²SCAN+rVV10", "starting_structure": "a measured one from the Crystallography Open Database"}, "values": {"filled_shells": {"Co 3d": {"electrons_per_atom": 7.2, "centre_eV": -1.89, "lower_mark_eV": -5.2, "upper_mark_eV": -0.1}, "C 2p": {"electrons_per_atom": 2.0, "centre_eV": -6.86, "lower_mark_eV": -11.2, "upper_mark_eV": -2.5}, "O 2p": {"electrons_per_atom": 4.8, "centre_eV": -4.56, "lower_mark_eV": -8.5, "upper_mark_eV": -1.8}, "N 2p": {"electrons_per_atom": 3.4, "centre_eV": -5.55, "lower_mark_eV": -9.5, "upper_mark_eV": -3.1}, "H 1s": {"electrons_per_atom": 0.4, "centre_eV": -8.6, "lower_mark_eV": -9.7, "upper_mark_eV": -5.4}, "S 3p": {"electrons_per_atom": 2.9, "centre_eV": -4.88, "lower_mark_eV": -8.4, "upper_mark_eV": -2.1}}, "shares_within_0.3_eV_of_the_valence_band_top_percent": {"Co 3d": 87, "O 2p": 7, "C 2p": 2, "S 3p": 2, "N 2p": 1, "the rest": 1}, "shares_within_0.3_eV_of_the_conduction_band_bottom_percent": {"N 2p": 30, "Co 3d": 30, "S 3p": 18, "C 2p": 13, "O 2p": 6, "the rest": 3}, "shares_of_the_highest_filled_state_percent": {"Co 3d": 83, "O 2p": 10, "C 2p": 2, "S 3p": 2, "N 2p": 1, "the rest": 1}, "shares_of_the_lowest_empty_state_percent": {"N 2p": 34, "Co 3d": 23, "S 3p": 19, "C 2p": 15, "O 2p": 6, "the rest": 4}}, "ground_state": {"method": "r²SCAN+rVV10", "program": "our DFT code", "energy_above_hull_meV_per_atom": 186, "magnetic_order": "antiferromagnetic"}, "notes_on_the_results": {"notes": ["What a shell has below the lowest energy that is counted, as in the 2s bands of N, O and F, is left out, so its count can be short. That limit may run through a band here, so the marks and centres of C 2p may depend on it."]}, "run_times": {"this_property": ["Our DFT code, r²SCAN+rVV10 single point with density of states (60 atoms, 48 k-points, 320-point k-mesh for the density of states, spin-polarised): 34 min on 16 vCPUs (Intel Xeon)."]}}